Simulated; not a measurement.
{"formula": "Ge2Br3F", "space_group": "C2/m", "property": "band gap", "method": {"name": "HSE06, without phonons or spin–orbit coupling, but for the values that name the coupling", "program": "dft", "known_error": "In our tests on 31 oxides and halides of Zn, Cd, Ga, In, Ge, Sn or Sb, HSE06's gap was nearly always narrower than the measured one, by 0.55 eV on average."}, "notes": ["HSE06's band edges were sought on its k-mesh, at points where the ground state's bands lie at or near their edges, and where its own levels pointed to a narrower gap. So a place that symmetry doesn't fix is usually taken from those bands, and is only rough.", "Coordinates of k are in the reciprocal axes of the conventional cell."], "caution": "The crystal's structure or ground state is in some doubt; see the notes after the results.", "structure": {"cell": {"a": 21.256, "b": 3.927, "c": 8.977, "beta": 112.41}, "sites": [["Ge", "4i", 0.0966, 0, 0.3282], ["Ge", "4i", 0.3603, 0, 1.0118], ["Br", "4i", 0.0294, 0, 0.8093], ["Br", "4i", 0.2218, 0, 0.1596], ["Br", "4i", 0.403, 0, 0.4744], ["F", "4i", 0.4013, 0, 0.8652]], "relaxed_in": "r²SCAN+rVV10", "starting_structure": "a calculated one from the Alexandria database"}, "values": {"band_gap_eV": 3.27, "gap_type": "indirect", "valence_top_at": "near k = (0, 0.13, 0.5)", "conduction_bottom_at": "Γ", "least_direct_gap_eV": 3.38, "least_direct_gap_at": "Γ", "band_gap_with_spin_orbit_eV": 3.24}, "ground_state": {"method": "r²SCAN+rVV10", "program": "dft", "energy_above_hull_meV_per_atom": 72, "band_gap_eV": 2.71, "magnetic_order": "none"}, "notes_on_the_results": {"notes": ["The gap with spin–orbit coupling is HSE06's, less the 0.03 eV that the coupling takes from the gap in r²SCAN on this structure.", "The remaining notes are on the crystal's structure and ground state.", "The crystal's relaxation moved far from the starting structure."]}, "run_times": {"this_property": ["HSE06 single point with band energies (12 atoms, 36 k-points, bands at 5 k-points): 15 s on 16 vCPUs (AMD EPYC).", "r²SCAN single point, 2 runs (12 atoms): 12 s (36 k-points) and 23 s (120 k-points) on 4 vCPUs (Intel Xeon).", "r²SCAN single point with band energies (12 atoms, 36 k-points, bands at 61 k-points): 6 s on 16 vCPUs (Intel Xeon).", "r²SCAN single point with band energies (12 atoms, 36 k-points, bands at 13 k-points): 16 s on 4 vCPUs (Intel Xeon).", "r²SCAN+SOC single point with band energies (12 atoms, 36 k-points, with a search for the band edges over many further k-points): 39 s on 16 vCPUs (AMD EPYC).", "Together these used 19 vCPU-minutes.", "Of these, the runs added for a study of the band edges with spin–orbit coupling (methods run: r²SCAN, r²SCAN+SOC) used 15 vCPU-minutes.", "A calculation may also rest on runs that weren't added for it."]}}